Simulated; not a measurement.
{"formula": "LaTiO3", "space_group": "Pnma", "property": "orbital make-up of the electronic states", "method": {"name": "r²SCAN+U (U = 1.4 eV on Ti), with Löwdin's projections of the states", "program": "our DFT code", "known_error": "In our tests on eleven compounds of Cr to Ni, VASP's U, which acts on other orbitals than our DFT code's, gave the d states 1 to 9 points more of the valence edge, in one made the lowest empty state another band's, and moved the d states' centre up by up to 0.4 eV and the anion's p down by up to 0.6 in the five where those were compared, while another choice of orbitals often changes a share by 10 to 60% of itself."}, "notes": ["Our DFT code projects the states on free atoms' orbitals, made orthogonal by Löwdin's method, and our own script averages over energy, so counts and shares are approximate.", "A shell's centre is the mean energy of the middle 80% of its filled states, over all its element's atoms, and its marks are the means around their 10% and 90% points. Its count includes its share of the bonds, so a formally empty shell has one too.", "What a shell has below the lowest energy that is counted, as in the 2s bands of N, O and F, is left out, so its count can be short.", "Energies are from the valence-band top, and states are counted down to −12 eV. A shell may have gaps between its marks, so its centre is a mean and needn't be a level. Weight in a distant band can pull a mark far out, and the centre too.", "The U lowers the filled states of the shell that it acts on and raises the empty ones, so these figures depend on its size.", "The shares of the highest filled and the lowest empty state are means over any states that are degenerate with them. Those within 0.3 eV can differ, since a flatter band nearby can outweigh that state.", "The rest of the states lies in shells that aren't named, such as most elements' outer s, or in no orbital, as between the atoms. Most metals' empty p shells aren't projected on, so their neighbours' counts and shares take in part of that weight.", "The d shell of La is wide enough to take in part of the neighbours' states, so its weight in the filled states can be too high.", "The f shell of La is empty in the free atom, so its count is mixed in from other states, and its weight in the filled states depends much on the projection.", "r²SCAN puts the empty f levels of La too low, so their share of the lowest empty states can be too high.", "The remaining notes are on the crystal's structure and ground state.", "r²SCAN+U can choose the wrong magnetic order, or give one to a crystal that really has none.", "A U can give moments to a compound with one d electron that really has none, as it does the metal SrVO₃, and VO₂, whose ions really pair."], "caution": "The crystal's structure or ground state is in some doubt; see the notes after the results.", "structure": {"cell": {"a": 5.639, "b": 7.962, "c": 5.62}, "sites": [["La", "4c", 0.052, 0.25, 0.492], ["Ti", "4a", 0, 0, 0], ["O", "4c", 0.4903, 0.25, 0.5851], ["O", "8d", 0.2001, 0.5425, 0.7094]], "relaxed_in": "r²SCAN+U (U = 1.4 eV on Ti)", "starting_structure": "a measured one from the Crystallography Open Database"}, "values": {"filled_shells": {"La 5d": {"electrons_per_atom": 1.2, "centre_eV": -5.36, "lower_mark_eV": -6.5, "upper_mark_eV": -3.8}, "La 4f": {"electrons_per_atom": 0.2, "centre_eV": -4.2, "lower_mark_eV": -5.9, "upper_mark_eV": -1.2}, "Ti 3d": {"electrons_per_atom": 2.1, "centre_eV": -3.61, "lower_mark_eV": -6.2, "upper_mark_eV": -0.1}, "O 2p": {"electrons_per_atom": 4.9, "centre_eV": -4.86, "lower_mark_eV": -6.3, "upper_mark_eV": -3.5}}, "shares_within_0.3_eV_of_the_valence_band_top_percent": {"Ti 3d": 76, "O 2p": 16, "La 5d": 3, "La 4f": 3, "the rest": 2}, "shares_within_0.3_eV_of_the_conduction_band_bottom_percent": {"Ti 3d": 86, "La 5d": 6, "O 2p": 4, "La 4f": 3, "the rest": 1}, "shares_of_the_highest_filled_state_percent": {"Ti 3d": 74, "O 2p": 17, "La 4f": 4, "La 5d": 3, "the rest": 2}, "shares_of_the_lowest_empty_state_percent": {"Ti 3d": 89, "La 5d": 7, "O 2p": 2, "La 4f": 1, "the rest": 1}}, "ground_state": {"method": "r²SCAN+U", "program": "our DFT code", "energy_above_hull_meV_per_atom": 0, "magnetic_order": "antiferromagnetic"}, "notes_on_the_results": {"notes": ["The remaining notes are on the crystal's structure and ground state.", "The lowest calculated mixture of competing phases rests on the fitted energy of Ti, with which that metal's compounds are usually off by 0.1 eV for each of its atoms, and seldom by over 0.3. Alloys and other metal-rich compounds of Ti are left out in r²SCAN+U, and one of them might lower the mixture.", "The electrons with a U may settle in several states, and this is the lowest that a search found in this cell."]}, "run_times": {"this_property": ["Our DFT code, r²SCAN+U single point with density of states (20 atoms, 100 k-points, 700-point k-mesh for the density of states, spin-polarised): 60 s on 16 vCPUs (AMD EPYC)."]}}